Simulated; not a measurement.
{"reaction": "[RuF(OH)₂(H₂O)₃]⁺ + H⁺ + e⁻ ⇌ [RuF(OH)(H₂O)₄]⁺", "what": "Reduction of Ru(IV) with 1 × fluoride, at a net charge of +1, to Ru(III), with a proton for each electron", "ligand": {"name": "fluoride", "as_a_neutral_molecule": "HF", "SMILES_without_its_movable_protons,_and_with_its_donors_numbered": "[F-:1]"}, "about": "An equilibrium in water at 25 °C and infinite dilution, of the sort that decides what wet etches, cleans and polishes dissolve and keep in solution. A complex here has one central atom, and is given in its lowest form found, with whatever number of bound waters that has. Ions and ligands are crossed to fill series, so many of these species would really precipitate, polymerise or react further, or form too slowly to be seen, and none of that is considered.", "series": ["Reduction of M(IV) with 1 × fluoride, at a net charge of +1, to M(III), with a proton for each electron", "Reduction of Ru(IV) with 1 × L, at a net charge of +1, to Ru(III), with a proton for each electron", "Reduction of Ru(IV) with n × fluoride, at a net charge of +1, to Ru(III), with a proton for each electron", "Reduction of Ru(IV) with 1 × fluoride, at a net charge of q, to Ru(III), with a proton for each electron"], "method": {"solvent": "There are two models of the water, both inside a continuum. The fuller one gives each solute 12 explicit outer waters, beyond any that are bound to its centre. The other has no outer waters. The continuum has no hydrogen bonds, and hydrates small or highly charged ions too weakly, so without outer waters a reaction that neutralises charge is often too favourable by many powers of ten.", "structures": "The learned potential OrbMol-v2, with a cheap continuum and corrections from DFT, searched the number of bound waters, the donors, the protons' places, the shape and the conformation. The lowest forms were then relaxed in B3LYP-D4 by PySCF, in C-PCM water with SMD's radii, with def2-SVP on H to F, def2-TZVP on heavier atoms (less the main groups' f functions), and diffuse functions on N, chalcogens and halogens. They were ranked by their free energy in ωB97M-V, the main method, less 8 kJ/mol for each bound water, which is our estimate of its gain from outer waters. The lowest was given outer waters, as were any close second and any likely form with one or two more bound waters, which may last only among outer ones. The lowest of those was then taken, by that method and the potential's vibrations, or by DFT's own where those were in doubt. It's used in every method. The model with no outer waters uses the form from which that cluster was begun, which needn't be its own lowest. Except under its clusters, a species is described below as it is with no outer waters.", "outer_waters": "The learned potential searched about 250 arrangements of the outer waters on that form, and B3LYP-D4 relaxed the whole of the likeliest cluster in which the solute keeps its protons and ligands. Its vibrations are from one-sided differences of DFT's forces, less the potential's estimate of their anharmonic error. A solute X has the chemical potential of X(H₂O)₁₂, less that of (H₂O)₁₂ at a twelfth of the liquid's concentration. One minimum so stands for the liquid's many arrangements. Bound waters may come off as it relaxes, which leaves more than 12 outer ones, and those further ones are subtracted at water's own chemical potential. The solute's conformation isn't searched again among the waters, so it may keep an inner hydrogen bond that they would really open. A free ligand, or an ion with only water's ligands, usually has the mean of two or three independent searches. Any CCSD(T) value with outer waters is ωB97M-V's, plus what CCSD(T) changes in the reaction without them, in which each proton is for this counted as H₃O⁺ less H₂O. There is none if a species has another form among the waters.", "free_energies": "All methods share the terms for nuclear motion: a rigid rotor with B3LYP-D4's unscaled harmonic vibrations, from differences of its forces, with Grimme's free-rotor entropy for modes under about 100 cm⁻¹. Small imaginary wavenumbers, which waters' nearly free turns often give, count as real. The terms include the spin's multiplicity and the symmetry number, which for a complex and its clusters is that of its donors on the nearest ideal polyhedron, halved if it's chiral and its ligand isn't. A linear complex has the whole molecule's, if that is larger. Other forms, conformers and orbital degeneracy aren't counted. Solutes are at 1 mol/L, and water is the pure liquid.", "energies": "Final energies are single points by PySCF, in the def2-TZVPD basis with density fitting, in SMD's continuum of water at 25 °C, with SMD18's radii for Br and I and at least 2 Å for each metal. Elements past Kr have def2's scalar-relativistic core potentials, and there is no other relativity, no spin–orbit coupling and no counterpoise correction. The second continuum is C-PCM, with 1.2 times the van der Waals radii (1.32 Å for H, and at least 2.4 Å for metals) and no surface tensions. The values in a vacuum are on the same structures. There most ions with two or more negative charges don't bind their last electrons, which only the basis holds in. Open shells are unrestricted. Several fillings of the centre's open shell were tried where its levels lie close.", "water": "With outer waters, a water molecule's chemical potential is the step from (H₂O)₁₂ to (H₂O)₁₃, by the means of about 16 searches of each. Without them, it's that of one molecule in the continuum, at 55.34 mol/L.", "electrons": "The electron is at the standard hydrogen electrode, with H₂ gas at 1 bar calculated in the same method.", "properties": "Charges, spins and Wiberg's bond orders are of ωB97M-V's orbitals in SMD, in intrinsic atomic orbitals that are built on the free atoms' Hartree–Fock orbitals. The frontier levels are that calculation's too, where the lowest empty one is often a diffuse state, and the dipole is about the centre of mass.", "tests": "Of 464 species that were searched again with twice the starts, 13 came out over 14 kJ/mol lower with outer waters, which is 2.5 powers of ten in a constant, and 13 as much higher. The largest fall was 25 kJ/mol. Of 925 searches of outer waters on ions that had several, 1 ended over 25 kJ/mol above their middle one, or the lower of two. Such a stray is left out, but wouldn't be noticed in a complex with a ligand, which nearly always has only one. In 189 reactions with no outer waters, ωB97M-V/def2-QZVPPD was 2.9 kJ/mol from the main method on average (4.2% of their free energies' mean size). In 189 reactions with no outer waters, ωB97M-V by Psi4 was 0.9 kJ/mol from the main method on average (1.3% of their free energies' mean size).", "runs": "The runs below include those on rival forms, whose warnings needn't apply to the forms that are used."}, "results": [{"model": "with 12 outer waters", "equation": "[RuF(OH)₂(H₂O)₃]⁺ + H⁺ + e⁻ ⇌ [RuF(OH)(H₂O)₄]⁺", "known_error": "Against 76 potentials that were measured, or follow from measured constants, ωB97M-V's values with 12 outer waters were 0.20 V off on average (34% of their mean size), with a mean error of +0.12. The other methods' average misses were: PBE0-D3(BJ) 0.19, r²SCAN-D4 0.31, CCSD(T) 0.08 (on 12). Between like-charged cases that differ only in the ion or the ligand, the 104 changes were off by 35% of their measured mean size, and 96% of the 83 of 0.2 V or more had the right sign. Within one oxidation state, the 46 changes were off by 14% of their measured mean size, and 100% of the 35 of 0.2 V or more had the right sign. The check of ωB97M-V, whose marks were 0.3 V, 50% and 85%, was passed. For the 6 with this case's charges, the mean error was +0.16, with a standard deviation of 0.28. Too few have this ion or this ligand to give an error for those.", "scatter": "Independent searches of one solute's outer waters scatter by about 6 kJ/mol, which here is a standard deviation of about 0.08 in the value.", "standard potential against the hydrogen electrode, in V": {"ωB97M-V": 1.23, "PBE0-D3(BJ)": 0.87, "r²SCAN-D4": 0.43}, "agreement": "The 3 methods agree in sign, and span 0.80, or 65% of ωB97M-V's value. They share the structures and the model of the water, whose errors aren't in that spread."}, {"model": "with no outer waters", "equation": "[RuF(OH)₂(H₂O)₃]⁺ + H⁺ + e⁻ ⇌ [RuF(OH)(H₂O)₄]⁺", "known_error": "Against 76 potentials that were measured, or follow from measured constants, ωB97M-V's values with no outer waters were 0.47 V off on average (83% of their mean size), with a mean error of +0.43. The other methods' average misses were: PBE0-D3(BJ) 0.36, r²SCAN-D4 0.27, LC-ωPBE-D3(BJ) 0.44, CCSD(T) 0.29 (on 12). Between like-charged cases that differ only in the ion or the ligand, the 104 changes were off by 29% of their measured mean size, and 99% of the 83 of 0.2 V or more had the right sign. Within one oxidation state, the 46 changes were off by 18% of their measured mean size, and 100% of the 35 of 0.2 V or more had the right sign. The check of ωB97M-V, whose marks were 0.3 V, 50% and 85%, was missed. For the 6 with this case's charges, the mean error was +0.26, with a standard deviation of 0.21. Too few have this ion or this ligand to give an error for those.", "standard potential against the hydrogen electrode, in V": {"ωB97M-V": 1.22, "PBE0-D3(BJ)": 0.9, "r²SCAN-D4": 0.44, "LC-ωPBE-D3(BJ)": 1.12}, "agreement": "The 4 methods agree in sign, and span 0.78, or 64% of ωB97M-V's value. They share the structures and the model of the water, whose errors aren't in that spread.", "in_another_continuum": {"ωB97M-V in C-PCM": 1.22}}], "change_per_unit_of_pH_V": -0.059, "free_energy's_parts_kJ_per_mol, with H₂ as the reductant": {"ωB97M-V energy in a vacuum": -125.4, "ωB97M-V SMD solvation": -23.5, "B3LYP-D4 nuclear motion, with spin and symmetry": 30.8, "total with no outer waters": -118.1, "ωB97M-V change to the model with outer waters": -0.3, "total with 12 outer waters": -118.5}, "species": [{"species": "[RuF(OH)₂(H₂O)₃]⁺", "spin": "triplet", "spins_tried": ["triplet", "singlet"], "ωB97M-V_⟨S²⟩": 2.008, "coordination_number": 6, "shape": "octahedral", "opposite_each_other": ["F and H₂O", "H₂O and OH", "H₂O and OH"], "bonds_to_the_centre": [{"donor": "F", "B3LYP-D4_lengths_Å": [1.884], "ωB97M-V_bond_orders": [0.61]}, {"donor": "OH", "B3LYP-D4_lengths_Å": [1.898, 1.898], "ωB97M-V_bond_orders": [0.83, 0.83]}, {"donor": "H₂O", "B3LYP-D4_lengths_Å": [2.094, 2.119, 2.12], "ωB97M-V_bond_orders": [0.32, 0.27, 0.27]}], "ωB97M-V_charges_e": {"Ru": 1.71, "F": -0.56, "OH, on average": -0.38, "H₂O, on average": 0.2}, "ωB97M-V_spin_on_the_centre": 1.57, "most_positive_proton": {"on": "O", "ωB97M-V_charge_e": 0.455, "B3LYP-D4_bond_length_Å": 0.975}, "ωB97M-V_levels_eV": {"highest filled": -10.33, "lowest empty": -1.616}, "ωB97M-V_dipole_D": 12.71, "ωB97M-V_SMD_solvation_energy_kJ_per_mol": -395.3, "B3LYP-D4_zero_point_energy_kJ_per_mol": 278.9, "symmetry_number": 1, "searched": {"relaxations by the learned potential": 264, "constitutions ranked by DFT": 14, "forms that DFT began to relax": 14}, "other_forms": [{"form": "[RuOF(H₂O)₄]⁺", "spin": "triplet", "shape": "octahedral", "donors": {"F": 1, "H₂O": 4, "O": 1}, "free_energy_above_it_with_no_outer_waters_kJ_per_mol": {"ωB97M-V": -4.0, "PBE0-D3(BJ)": 3.3, "r²SCAN-D4": 11.9, "LC-ωPBE-D3(BJ)": 0.8}}, {"form": "[RuF(OH)₂(H₂O)₃]⁺", "spin": "singlet", "shape": "octahedral", "donors": {"F": 1, "OH": 2, "H₂O": 3}, "free_energy_above_it_with_no_outer_waters_kJ_per_mol": {"ωB97M-V": 9.8, "PBE0-D3(BJ)": 23.7, "r²SCAN-D4": 26.4, "LC-ωPBE-D3(BJ)": 26.0}}], "B3LYP-D4_harmonic_wavenumbers_cm⁻¹": "51 134 140 156 173 182 190 208 225 237 253 310 342 367 374 396 416 482 492 566 595 636 654 718 738 793 950 1179 1586 1591 1597 3696 3710 3712 3715 3716 3768 3791 3792", "B3LYP-D4_atoms_Å": "Ru 0.000 0.000 0.000; F -1.049 -1.418 -0.662; O 1.574 -0.533 -0.917; O 0.425 -0.880 1.628; O -1.723 0.734 0.993; O 0.958 1.739 0.666; O -0.492 1.101 -1.743; H -1.999 1.645 0.792; H 1.812 1.916 0.230; H -0.907 1.972 -1.616; H 0.229 1.223 -2.386; H 2.111 -1.175 -0.417; H 1.132 1.754 1.625; H 1.223 -1.436 1.566; H -1.729 0.644 1.962", "forms_compared_with_outer_waters": {"about": "Each is from its own search, and as DFT left it. Their free energies are by ωB97M-V and the learned potential's vibrations, and are unsure by about 10 kJ/mol. ", "forms": [{"form": "[RuF(OH)₂(H₂O)₃]⁺", "spin": "triplet", "shape": "octahedral", "donors": {"F": 1, "OH": 2, "H₂O": 3}, "free_energy_kJ_per_mol": 0}, {"form": "[RuOF(H₂O)₄]⁺", "spin": "triplet", "shape": "octahedral", "donors": {"F": 1, "H₂O": 4, "O": 1}, "free_energy_kJ_per_mol": 1}, {"form": "[RuF(OH)₂(H₂O)₃]⁺", "spin": "singlet", "shape": "octahedral", "donors": {"F": 1, "OH": 2, "H₂O": 3}, "free_energy_kJ_per_mol": 23}]}, "its_clusters_with_outer_waters": [{"hydrogen_bonds_given_to_the_outer_waters": 8, "hydrogen_bonds_taken_from_them": 3, "ωB97M-V_charge_on_them_e": 0.5, "B3LYP-D4_bonds_to_the_centre_Å": {"F": [1.902], "OH": [1.927, 1.943], "H₂O": [2.041, 2.077, 2.086]}, "ωB97M-V_chemical_potential_less_that_with_no_outer_waters_kJ_per_mol": -48.5}], "the_first_cluster's_B3LYP-D4_atoms_Å": "Ru 0.000 0.000 0.000; F -1.235 -1.104 -0.934; O 1.521 -0.709 -0.980; O 0.215 -1.283 1.421; O -1.589 0.855 1.029; O 1.191 1.373 0.929; O -0.262 1.451 -1.475; H -1.758 1.784 0.703; H 2.088 1.435 0.495; H -0.741 2.250 -1.119; H 0.536 1.765 -2.001; H 1.886 -1.513 -0.550; H 1.387 1.220 1.917; H 0.957 -1.899 1.239; H -1.562 0.902 2.041; O -0.058 4.739 1.540; H 0.107 4.209 2.357; H 0.819 4.883 1.152; O 2.188 -0.374 -3.574; H 3.098 -0.689 -3.684; H 1.948 -0.589 -2.635; O 2.412 -2.848 0.597; H 3.274 -2.764 1.036; H 2.331 -3.786 0.364; O 1.757 2.235 -2.974; H 2.048 1.341 -3.288; H 2.496 2.573 -2.445; O 4.381 0.403 2.378; H 4.180 0.545 1.426; H 4.622 -0.534 2.449; O -1.628 3.252 -0.097; H -1.075 3.848 0.472; H -2.421 3.763 -0.390; O 0.200 -0.916 4.050; H 0.229 -1.744 4.550; H 0.153 -1.159 3.084; O 0.265 3.207 3.805; H 1.012 2.567 3.747; H 0.389 3.686 4.639; O 1.939 1.077 3.388; H 1.473 0.299 3.775; H 2.861 0.791 3.165; O -1.593 1.122 3.630; H -1.025 1.915 3.766; H -1.046 0.373 3.958; O 3.542 0.997 -0.233; H 3.019 0.332 -0.739; H 3.969 1.572 -0.887; O -3.873 4.566 -0.968; H -4.354 5.029 -0.263; H -3.683 5.255 -1.624"}, {"species": "[RuF(OH)(H₂O)₄]⁺", "spin": "doublet", "spins_tried": ["doublet"], "ωB97M-V_⟨S²⟩": 0.752, "coordination_number": 6, "shape": "octahedral", "opposite_each_other": ["F and H₂O", "H₂O and H₂O", "H₂O and OH"], "bonds_to_the_centre": [{"donor": "F", "B3LYP-D4_lengths_Å": [1.957], "ωB97M-V_bond_orders": [0.49]}, {"donor": "OH", "B3LYP-D4_lengths_Å": [1.926], "ωB97M-V_bond_orders": [0.74]}, {"donor": "H₂O", "B3LYP-D4_lengths_Å": [2.1, 2.102, 2.111, 2.142], "ωB97M-V_bond_orders": [0.31, 0.32, 0.31, 0.26]}], "ωB97M-V_charges_e": {"Ru": 1.39, "F": -0.67, "H₂O, on average": 0.19, "OH": -0.49}, "ωB97M-V_spin_on_the_centre": 0.86, "most_positive_proton": {"on": "O", "ωB97M-V_charge_e": 0.446, "B3LYP-D4_bond_length_Å": 0.973}, "ωB97M-V_levels_eV": {"highest filled": -9.278, "lowest empty": -0.29}, "ωB97M-V_dipole_D": 12.35, "ωB97M-V_SMD_solvation_energy_kJ_per_mol": -418.7, "B3LYP-D4_zero_point_energy_kJ_per_mol": 309.1, "symmetry_number": 1, "searched": {"relaxations by the learned potential": 396, "constitutions ranked by DFT": 9, "forms that DFT began to relax": 12}, "B3LYP-D4_harmonic_wavenumbers_cm⁻¹": "103 123 135 142 154 163 179 182 197 209 219 224 263 350 359 394 410 420 467 506 536 594 612 620 693 737 758 764 1016 1593 1594 1595 1597 3707 3714 3717 3735 3743 3778 3783 3788 3809", "B3LYP-D4_atoms_Å": "Ru 0.000 0.000 0.000; F 0.553 0.266 -1.859; O -1.197 1.735 -0.098; O -0.732 -0.406 1.926; O 1.171 -1.746 0.029; O -1.643 -1.156 -0.742; O 1.420 1.088 0.713; H 2.248 0.584 0.784; H -1.595 -2.115 -0.591; H 1.679 -1.850 -0.795; H -1.905 1.768 0.569; H -0.113 -0.858 2.527; H -1.069 0.364 2.416; H -0.676 2.546 0.041; H 1.830 -1.771 0.745; H -2.531 -0.880 -0.460", "its_clusters_with_outer_waters": [{"hydrogen_bonds_given_to_the_outer_waters": 9, "hydrogen_bonds_taken_from_them": 4, "ωB97M-V_charge_on_them_e": 0.42, "B3LYP-D4_bonds_to_the_centre_Å": {"F": [1.992], "OH": [1.974], "H₂O": [2.074, 2.094, 2.108, 2.115]}, "ωB97M-V_chemical_potential_less_that_with_no_outer_waters_kJ_per_mol": -48.9}], "the_first_cluster's_B3LYP-D4_atoms_Å": "Ru 0.000 0.000 0.000; F 0.198 -0.226 -1.969; O -1.546 1.400 -0.352; O -0.287 0.115 2.050; O 1.554 -1.394 0.297; O -1.454 -1.507 -0.024; O 1.318 1.469 0.063; H 2.203 1.170 -0.215; H -1.239 -2.362 0.457; H 2.362 -1.064 -0.181; H -2.391 1.094 0.062; H 0.451 0.623 2.494; H -1.160 0.445 2.423; H -1.308 2.277 0.033; H 1.841 -1.424 1.252; H -2.320 -1.175 0.311; O -3.533 0.035 0.851; H -4.492 0.048 0.718; H -3.364 0.274 1.797; O -0.925 -3.717 1.333; H -0.652 -3.308 2.193; H -0.135 -4.171 1.003; O 0.228 3.770 3.286; H 0.613 4.621 3.543; H 0.080 3.825 2.306; O 3.580 -0.143 -0.941; H 3.329 -0.148 -1.900; H 4.501 -0.440 -0.894; O 1.818 1.525 2.800; H 1.838 1.655 1.822; H 1.394 2.345 3.140; O -0.173 3.570 0.604; H 0.552 2.941 0.335; H -0.093 4.342 0.024; O -0.217 -2.239 3.505; H -0.266 -1.429 2.950; H -0.899 -2.081 4.193; O -2.301 -1.335 5.178; H -3.084 -1.896 5.293; H -2.067 -1.049 6.076; O -2.231 3.149 4.341; H -1.355 3.439 3.982; H -2.864 3.816 4.035; O -2.548 0.692 3.259; H -2.504 1.593 3.673; H -2.524 0.035 3.992; O 2.417 -0.180 -3.381; H 2.453 0.661 -3.861; H 1.546 -0.173 -2.908; O 2.446 -1.360 2.868; H 1.693 -1.748 3.355; H 2.379 -0.403 3.043"}], "run_times": ["a search by a learned potential (OrbMol-v2, with a cheap continuum), with single points and forces by B3LYP-D4 in C-PCM water in PySCF, 4 runs (15 to 16 atoms): 162 to 236 s each on 8 vCPUs (AMD EPYC, Intel Xeon).", "relaxation of the likeliest forms by B3LYP-D4 in C-PCM water, in PySCF, 5 runs (15 to 16 atoms): 184 to 689 s each on 8 vCPUs (AMD EPYC, Intel Xeon).", "a search by a learned potential (OrbMol-v2, with a cheap continuum), with single points by B3LYP-D4 in C-PCM water in PySCF, 2 runs (3 to 16 atoms): 18 to 137 s each on 8 vCPUs (AMD EPYC).", "relaxation of the likeliest forms by B3LYP-D4 in C-PCM water, in PySCF (3 atoms): 17 s on 4 vCPUs (AMD EPYC).", "vibrations by B3LYP-D4 in C-PCM water, in PySCF, 2 runs (2 to 3 atoms): 5 to 7 s each on 4 vCPUs (AMD EPYC).", "def2-TZVPD single points in PySCF, in four functionals in SMD water, and in ωB97M-V also in C-PCM and a vacuum, 13 runs (2 to 16 atoms): 5 to 609 s each on 4 vCPUs (AMD EPYC, Intel Xeon).", "vibrations by B3LYP-D4 in C-PCM water, in PySCF, 5 runs (15 to 16 atoms): 202 to 319 s each on 16 vCPUs (AMD EPYC, Intel Xeon).", "a search of outer waters by a learned potential (OrbMol-v2, with a cheap continuum), 4 runs (51 to 52 atoms): 452 to 1,103 s each on 32 vCPUs (AMD EPYC, Intel Xeon).", "relaxation with outer waters by B3LYP-D4 in C-PCM water, in PySCF, 4 runs (51 to 52 atoms): 534 to 1,695 s each on 16 vCPUs (AMD EPYC, Intel Xeon).", "def2-TZVPD single points in PySCF, in three functionals in SMD water, 4 runs (51 to 52 atoms): 1,305 to 1,739 s each on 16 vCPUs (AMD EPYC).", "vibrations with outer waters by B3LYP-D4 in C-PCM water, in PySCF, 6 runs (51 to 52 atoms): 1,421 to 2,529 s each on 32 vCPUs (AMD EPYC).", "relaxation by B3LYP-D4 in C-PCM water, in PySCF (2 atoms): 17 s on 4 vCPUs (AMD EPYC)."]}